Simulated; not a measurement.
{"formula": "SnSiSe4", "space_group": "P-42c", "property": "band gap under pressure", "method": {"name": "r²SCAN+rVV10, from cells of slightly less and more volume with the shape and atoms relaxed, at 0 K", "program": "dft", "known_error": "In our tests of r²SCAN on nine mostly stiff crystals without moments, the gap's dE/d ln V was on average 1.0 eV from the measured one and its dE/dP 7 meV per GPa, though a soft crystal's error per GPa can be many times that."}, "notes": ["The slopes leave out spin–orbit coupling, which can change them."], "caution": "The crystal's structure or ground state is in some doubt; see the notes after the results.", "structure": {"cell": {"a": 5.861, "c": 9.689}, "sites": [["Sn", "2e", 0, 0, 0], ["Si", "2b", 0.5, 0, 0.25], ["Se", "8n", 0.2544, 0.2829, 0.6296]], "relaxed_in": "r²SCAN+rVV10", "starting_structure": "a calculated one from the Alexandria database"}, "values": {"gap_slope_with_pressure_meV_per_GPa": -65.4, "gap_slope_with_log_volume_eV": 1.87, "least_direct_gap_slope_with_log_volume_eV": 1.14, "hydrostatic_bulk_modulus_GPa": 28.7}, "ground_state": {"method": "r²SCAN+rVV10", "program": "dft", "energy_above_hull_meV_per_atom": 33, "band_gap_eV": 0.71, "band_gap_with_spin_orbit_eV": 0.69, "magnetic_order": "none"}, "notes_on_the_results": {"notes": ["With 2% less and more volume (steps of 0.02 in ln V), and the shape and atoms relaxed, the pressure changes by +0.60 and −0.55 GPa, which is a bulk modulus of 28.7 GPa. Each 1% of volume changes a by 0.53% and c by −0.07%.", "The r²SCAN+rVV10 gap changes by −38 meV when squeezed and by +37 meV when stretched, so dE/d ln V is 1.87 eV and dE/dP is −65.4 meV per GPa.", "The least direct gap changes by −24 meV when squeezed and by +22 meV when stretched, so its dE/d ln V is 1.14 eV and its dE/dP is −39.9 meV per GPa.", "The remaining notes are on the crystal's structure and ground state.", "At its size, the gap in r²SCAN+rVV10 is typically 20 to 40% too narrow, by our tests, and can be under half the real one."]}, "run_times": {"this_property": ["r²SCAN+rVV10 relaxation in a fixed cell, 5 runs (12 atoms, 128 k-points): from 10 s (1 step) to 20 s (4 steps) on 16 vCPUs (AMD EPYC), summing to 75 s.", "r²SCAN+rVV10 single point with band energies, 3 runs (12 atoms, 64 k-points): from 12 s to 13 s (both of those: bands at 47 k-points) on 16 vCPUs (AMD EPYC), summing to 37 s.", "Together these used 30 vCPU-minutes."]}}